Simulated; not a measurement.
{"material": "amorphous Ge₄₉As₁₁Te₄₀", "family": "selector and phase-change alloys", "design": {"base": "Ge", "second": "Te", "second_percent": 40, "third": "As", "third_percent": 11, "fourth": null, "fourth_percent": 0}, "nominal_atomic_percent": {"As": 11.0, "Ge": 49.0, "Te": 40.0}, "method": "One cell of this glass, which learned potentials quenched from the melt and DFT then relaxed. One cell's values scatter about the glass's. The melts were cooled under a load, which was chosen to bring six trial glasses near their measured densities. So fast a quench leaves more disorder than a real glass has, and the composition may really crystallise or unmix. VASP then calculated the cells in r²SCAN+rVV10 at one k-point, without spin. A cell counts as relaxed if no force is over 0.15 eV/Å. A learned potential proposes how the ions follow a strain or a field, and directions in which it slides are pinned. That can leave one cell's modulus a fifth too high. The moduli are Voigt's averages, an upper bound. Neighbours are counted within 0.4 Å of the sum of their covalent radii but not across four-membered rings, and their means are over the atoms. The mean bond length averages each kind of bond's median. The formation energy is from the elements' crystals and molecules, whose runs had their own cutoff and k-meshes, with no correction. The electrons' responses are plain r²SCAN's. The spectrum is of independent electrons on a finer mesh, with the empty bands raised by HSE06's shift. Tauc's line is fitted where α is 100,000 to 400,000 per cm. The index is at 1550 nm, from that spectrum alone. The index leaves out the defects' absorption, below the Tauc gap or under 0.25 eV in r²SCAN. A nearly gapless cell's index can be a fifth from the others'.", "check_against_measurements": {"summary": "Against measurements on chalcogenide films and glasses, this method's mean error, and its root-mean-square error in a change, were: density 3% low and 4% (32 cases, and 1 with no value); Young's modulus 14% low and 20% (32 cases); index 7% high and 11% (18 cases); dielectric constant κ 4% high and 24% (8 cases, and 2 with no value); Tauc gap 22% low and 29% (27 cases). Over amorphous materials of all sorts, they were 1% high and 2% for 50 bond lengths, and 1% high and 13% for 53 coordination numbers. Between like materials the Tauc gap did no better than predicting no change. There were too few cases to judge dielectric constant κ. No formation energy or thermal conductivity was compared.", "properties": {"density": {"bar": "met", "least_change_taken_as_resolved": "10%"}, "Young's modulus": {"bar": "missed, with an error in a change of 20%, against a bar of 13% and 44% for predicting no change", "least_change_taken_as_resolved": "22%"}, "refractive index": {"bar": "missed, with an error in a change of 11%, against a bar of 3.5% and 22% for predicting no change", "least_change_taken_as_resolved": "13%"}, "mean bond length": {"bar": "missed, with an error in a change of 2.7% among films, against a bar of 2% and 22% for predicting no change", "least_change_taken_as_resolved": "4%"}, "mean coordination number": {"bar": "missed, with an error in a change of 13% (15% among films), against a bar of 10% and 69% for predicting no change", "least_change_taken_as_resolved": "17%"}}, "failed": {"Tauc gap, between like materials": "an error in a change of 29%, against a bar of 9% and 24% for predicting no change"}}, "atoms_in_the_cell": {"As": 12, "Ge": 50, "Te": 41}, "density_g_per_cm3": 5.268, "youngs_modulus_gpa": 28.503, "mean_coordination": 3.068, "mean_bond_length_angstrom": 2.598, "formation_energy_ev_per_atom": 0.072, "bulk_modulus_gpa": 22.689, "shear_modulus_gpa": 11.042, "failures": [], "structure_from_the_learned_potential": {"cubic_cell_side_angstrom": 14.525, "positions_angstrom": {"As": [[10.742, 10.877, 9.516], [10.861, 4.222, 6.172], [8.513, 3.568, 11.724], [1.082, 13.342, 5.347], [0.138, 11.486, 10.103], [14.185, 4.524, 3.919], [5.383, 6.448, 4.102], [12.744, 0.649, 6.921], [10.488, 12.055, 7.353], [12.932, 2.388, 8.635], [0.092, 13.619, 7.547], [1.836, 7.535, 2.005]], "Ge": [[4.036, 11.939, 10.379], [10.619, 3.38, 8.448], [12.252, 13.42, 10.795], [3.14, 12.949, 12.619], [13.027, 12.139, 0.817], [13.015, 10.058, 8.861], [0.616, 2.358, 3.211], [1.998, 1.023, 4.822], [3.592, 12.681, 5.808], [0.797, 11.415, 1.435], [3.826, 1.945, 13.294], [4.271, 7.863, 2.387], [0.568, 4.022, 12.345], [6.223, 3.256, 10.879], [8.098, 12.701, 7.605], [1.665, 5.933, 3.839], [1.621, 9.726, 3.183], [7.143, 5.387, 2.63], [11.261, 14.032, 8.54], [9.054, 5.914, 6.181], [12.708, 5.067, 1.863], [9.411, 8.866, 8.992], [4.979, 13.786, 1.907], [13.299, 5.685, 6.088], [7.024, 0.067, 13.695], [8.947, 6.659, 3.763], [1.116, 0.491, 14.223], [7.57, 5.448, 8.154], [1.803, 0.551, 8.464], [11.525, 7.554, 12.789], [13.312, 1.17, 10.754], [10.375, 9.249, 1.606], [14.514, 10.191, 12.184], [6.84, 10.379, 1.461], [2.306, 10.408, 9.573], [9.841, 2.726, 4.512], [5.952, 5.166, 0.288], [7.682, 0.484, 6.589], [9.327, 5.015, 9.905], [7.954, 5.419, 13.289], [6.149, 10.596, 10.87], [1.016, 9.375, 5.642], [11.286, 3.062, 2.543], [13.313, 0.078, 0.581], [6.936, 9.427, 8.761], [9.551, 12.919, 1.145], [9.949, 7.242, 10.774], [14.494, 4.075, 7.771], [0.396, 7.931, 11.38], [11.467, 1.159, 13.862]], "Te": [[12.446, 3.162, 12.258], [11.458, 11.578, 2.812], [3.07, 10.121, 7.073], [9.596, 2.183, 0.789], [11.594, 6.9, 3.522], [5.607, 1.75, 0.825], [13.409, 7.508, 9.303], [1.415, 1.014, 10.974], [2.915, 8.161, 10.797], [7.601, 7.572, 11.86], [1.323, 2.971, 0.767], [7.313, 3.227, 4.17], [7.858, 12.514, 10.247], [8.457, 9.236, 3.589], [1.96, 13.708, 1.925], [6.048, 3.336, 8.26], [8.875, 10.692, 14.198], [5.43, 12.343, 13.936], [14.109, 6.426, 13.336], [1.298, 4.867, 9.824], [10.16, 14.168, 12.263], [4.109, 13.795, 8.328], [9.82, 0.195, 4.955], [4.538, 0.738, 4.575], [10.545, 7.969, 6.85], [10.172, 6.118, 0.029], [3.768, 4.406, 3.743], [4.168, 10.35, 3.308], [12.887, 0.922, 3.073], [5.55, 7.85, 0.134], [12.249, 10.463, 13.419], [2.086, 10.545, 13.775], [5.686, 7.212, 8.158], [2.164, 2.69, 6.936], [13.271, 10.425, 6.24], [5.582, 0.759, 11.429], [6.728, 10.81, 6.549], [9.177, 1.19, 8.807], [7.458, 12.759, 2.891], [4.385, 4.49, 12.304], [1.503, 6.855, 6.288]]}}, "structure_relaxed_by_dft": {"cubic_cell_side_angstrom": 14.545, "positions_angstrom": {"As": [[10.756, 10.901, 9.498], [10.866, 4.246, 6.211], [8.553, 3.696, 11.77], [1.025, 13.369, 5.421], [0.054, 11.37, 10.074], [14.118, 4.468, 3.951], [5.351, 6.37, 4.116], [12.813, 0.827, 7.002], [10.568, 12.148, 7.371], [13.03, 2.572, 8.722], [0.026, 13.682, 7.619], [1.775, 7.471, 2.073]], "Ge": [[3.984, 11.961, 10.356], [10.701, 3.557, 8.575], [12.332, 13.486, 10.839], [3.126, 12.98, 12.605], [13.083, 12.048, 0.825], [12.962, 9.921, 8.864], [0.57, 2.309, 3.275], [1.978, 1.04, 4.942], [3.585, 12.805, 5.829], [0.855, 11.322, 1.361], [3.905, 1.759, 13.271], [4.225, 7.771, 2.405], [0.837, 3.894, 12.458], [6.257, 3.302, 10.939], [8.186, 12.839, 7.634], [1.601, 5.86, 3.902], [1.655, 9.68, 3.184], [7.167, 5.343, 2.587], [11.328, 14.15, 8.572], [9.007, 5.895, 6.189], [12.75, 5.072, 1.835], [9.28, 9.004, 8.956], [4.993, 13.757, 1.875], [13.097, 5.707, 6.057], [7.151, 0.024, 13.708], [8.91, 6.685, 3.788], [1.12, 0.392, 14.279], [7.545, 5.55, 8.181], [1.772, 0.566, 8.533], [11.576, 7.551, 12.605], [13.292, 1.274, 10.814], [10.399, 9.182, 1.619], [14.541, 10.025, 12.122], [6.854, 10.42, 1.554], [2.271, 10.428, 9.507], [9.907, 2.728, 4.509], [5.836, 5.118, 0.317], [7.765, 0.612, 6.639], [9.269, 5.262, 9.998], [7.858, 5.486, 13.34], [6.086, 10.625, 10.771], [1.008, 9.376, 5.635], [11.328, 3.068, 2.519], [13.302, 0.014, 0.513], [6.868, 9.599, 8.607], [9.648, 12.893, 1.124], [9.659, 7.558, 10.915], [0.043, 4.296, 7.805], [0.468, 7.733, 11.343], [11.442, 1.141, 13.863]], "Te": [[12.531, 3.207, 12.445], [11.531, 11.482, 2.834], [3.048, 10.263, 7.006], [9.589, 2.149, 0.813], [11.593, 6.86, 3.579], [5.697, 1.682, 0.82], [13.177, 7.355, 9.478], [1.394, 0.939, 11.041], [2.888, 8.054, 10.444], [7.211, 7.474, 11.763], [1.399, 2.837, 0.829], [7.38, 3.286, 4.309], [7.845, 12.559, 10.252], [8.534, 9.292, 3.667], [1.934, 13.611, 1.98], [5.993, 3.468, 8.337], [8.882, 10.61, 14.271], [5.501, 12.374, 13.896], [0.341, 6.34, 13.488], [1.566, 4.76, 9.886], [10.154, 14.192, 12.227], [4.093, 13.858, 8.355], [9.869, 0.201, 4.994], [4.492, 0.809, 4.479], [10.509, 7.945, 6.932], [10.163, 6.28, 14.441], [3.721, 4.339, 3.755], [4.214, 10.291, 3.27], [12.888, 0.872, 3.014], [5.398, 7.812, 0.113], [12.247, 10.449, 13.378], [2.127, 10.511, 13.634], [5.707, 7.355, 7.899], [2.222, 2.71, 7.018], [13.238, 10.327, 6.263], [5.752, 0.754, 11.406], [6.701, 11.086, 6.449], [9.257, 1.337, 8.864], [7.527, 12.817, 2.849], [4.295, 4.382, 12.375], [1.654, 6.912, 6.269]]}}, "run_times": ["melt and quench on a learned NEP in LAMMPS, and an anneal on PET-MAD-S 1.6, 6 runs (97 to 103 atoms): 912 to 1,251 s each on 4 vCPUs (AMD EPYC).", "r²SCAN+rVV10 relaxation in VASP, 6 runs (97 to 103 atoms): 560 to 1,204 s each on 16 vCPUs (AMD EPYC, Intel Xeon).", "r²SCAN response to a field in VASP, with no result, 2 runs: 115 to 136 s each on 16 vCPUs (AMD EPYC).", "r²SCAN+rVV10 elastic constants in VASP, 6 runs (97 to 103 atoms): 551 to 1,075 s each on 16 vCPUs (Intel Xeon).", "HSE06 levels in VASP, 4 runs (97 to 103 atoms): 115 to 286 s each on 16 vCPUs (AMD EPYC).", "r²SCAN optical spectrum in VASP, 4 runs (97 to 103 atoms): 284 to 574 s each on 16 vCPUs (AMD EPYC, Intel Xeon).", "r²SCAN response to a field in VASP, 2 runs (97 to 103 atoms): 2,121 to 2,762 s each on 16 vCPUs (AMD EPYC, Intel Xeon).", "r²SCAN+rVV10 force constants in VASP (97 atoms): 370 s on 16 vCPUs (Intel Xeon)."]}